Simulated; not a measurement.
{"formula": "AcAgOS", "space_group": "P4/nmm", "property": "electric field gradients and quadrupole couplings", "method": {"name": "r²SCAN", "program": "dft", "known_error": "In our tests on 74 crystals, 83 quadrupole couplings of various elements lay typically 10% from the measured ones, and within 25% four times in five, though small ones can be far off."}, "notes": ["The gradients are for atoms at rest. Vzz is the tensor's principal value of largest size. A coupling is the size of eQVzz/h, for the isotope's tabulated quadrupole moment Q (Stone, IAEA, INDC(NDS)-0833, 2021).", "We haven't compared a gradient at Ac with measurement, so the known error doesn't cover it.", "The values leave out spin–orbit coupling.", "The remaining notes are on the crystal's structure and ground state.", "r²SCAN puts Cu's and Ag's filled d levels too high, so such a compound's gap is typically 0.6 to 1.1 eV too narrow, and can close."], "structure": {"origin_choice": 2, "cell": {"a": 4.176, "c": 9.219}, "sites": [["Ag", "2a", 0.75, 0.25, 0], ["Ac", "2c", 0.25, 0.25, 0.3587], ["O", "2b", 0.75, 0.25, 0.5], ["S", "2c", 0.25, 0.25, 0.8171]], "relaxed_in": "r²SCAN", "starting_structure": "a calculated one from the Alexandria database"}, "values": {"sites": {"Ag": {"Vzz_1e21_V_per_m2": -0.66, "asymmetry": 0.0}, "Ac": {"Vzz_1e21_V_per_m2": 20.8, "asymmetry": 0.0}, "O": {"Vzz_1e21_V_per_m2": 0.61, "asymmetry": 0.0, "Vzz_axis": "along c", "isotope": "17O", "quadrupole_coupling_size_MHz": 0.377, "highest_NQR_line_MHz": 0.113}, "S": {"Vzz_1e21_V_per_m2": 2.5, "asymmetry": 0.0, "isotope": "33S", "quadrupole_coupling_size_MHz": 4.2, "highest_NQR_line_MHz": 2.1}}}, "ground_state": {"method": "r²SCAN", "program": "dft", "energy_above_hull_meV_per_atom": 0, "magnetic_order": "none"}, "notes_on_the_results": {"notes": ["By Löwdin's projections, O's p orbital along the axis of Vzz holds 1.61 electrons, and the two across it 1.61 each on average. These counts move charge from anions to cations, so they compare only between sites with like neighbours, and to about 0.03 electron. In our tests an imbalance of under 0.2 electron followed the gradient poorly."]}, "run_times": {"this_property": ["r²SCAN single point with electric field gradients (8 atoms, 256 k-points): 21 s on 4 vCPUs (Intel Xeon).", "r²SCAN single point (8 atoms, 256 k-points): 30 s on 4 vCPUs (Intel Xeon).", "Together these used 3.4 vCPU-minutes."]}}